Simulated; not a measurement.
{"formula": "HfCo4Al3", "space_group": "P4/mmm", "property": "relaxed structure and formation energy", "method": {"name": "r²SCAN", "program": "dft", "known_error": "On magnetic metals in our tests, it missed measured formation enthalpies by 0.08 eV per atom and volumes by 2% on average. Its competing phases and elements may have used any of our builds. Put on one zero, their energies agreed within 0.13 meV per atom in nine of ten, but about one magnetic run in fifty ended in another state."}, "notes": ["A learned potential took the relaxation's first steps, and DFT finished it. No distortion of lower symmetry was looked for, except any that an order of spins or orbitals brings, so the crystal may be unstable against one.", "The values with spin–orbit coupling rest on a further run, with no atom moved and the spins started along c. All the others leave it out.", "The hull is built from a list of measured and predicted phases of these elements, in the same method. Most of those were relaxed by a learned potential and then loosely by DFT, which in a few left the potential's cell as it was.", "In our tests the cohesive energies of 22 transition metals missed by 0.4 eV per atom on average, and a compound carries its elements' errors in proportion.", "The states at the Fermi level are averaged over about 0.1 eV.", "A label such as Al1 counts that element's sites, in the structure's order.", "The formation energy is relative to hcp Hf, ferromagnetic fcc Co (lower in r²SCAN than its usual form) and fcc Al.", "Our list of phases has no other structure of this formula, so none was compared.", "r²SCAN puts the magnetic metals Cr, Fe and Co too low in energy beside many of their compounds, so one that has been made can seem unstable, most of all where that element is among its competing phases. In our tests, the formation energies of CoSb, Co₂P, Zr₂Co, HfCo₂, FeGe, FeSi and Cr₃Si lay about 0.1 to 0.2 eV per atom above measured ones, but those of Pt's alloys with Cr or Fe (CrPt₃, FePt, FePt₃ and Fe₃Pt) lay about as far below.", "r²SCAN can give a metal moments that are too large, or that the real one lacks, and can choose the wrong order."], "structure": {"cell": {"a": 4.172, "c": 5.784}, "sites": [["Hf", "1a", 0, 0, 0], ["Co", "4i", 0, 0.5, 0.2624], ["Al", "1b", 0, 0, 0.5], ["Al", "1c", 0.5, 0.5, 0], ["Al", "1d", 0.5, 0.5, 0.5]], "relaxed_in": "r²SCAN", "before_relaxation": {"source": "a calculated one from the Alexandria database", "space_group": "P4/mmm", "cell": {"a": 4.133, "c": 5.932}, "sites": [["Hf", "1a", 0, 0, 0], ["Co", "4i", 0, 0.5, 0.2629], ["Al", "1b", 0, 0, 0.5], ["Al", "1c", 0.5, 0.5, 0], ["Al", "1d", 0.5, 0.5, 0.5]]}}, "values": {"formation_energy_eV_per_atom": -0.504, "energy_above_hull_meV_per_atom": 41, "cohesive_energy_eV_per_atom": 5.01, "band_gap_eV": 0.0, "states_at_fermi_level_per_eV_per_atom": 0.24, "unenhanced_sommerfeld_coefficient_mJ_per_K2_per_mol_of_atoms": 0.57, "density_g_per_cm3": 8.17, "volume_Å3_per_atom": 12.58, "magnetic_order": "antiferromagnetic", "kind_of_order_is_decided_in_this_method": true, "net_moment_μB_per_formula_unit": 0.0, "formation_energy_with_spin_orbit_eV_per_atom": -0.508, "band_gap_with_spin_orbit_eV": 0.0, "states_at_fermi_level_with_spin_orbit_per_eV_per_atom": 0.24, "dimensions_of_bonding": 3, "is_polar": false, "nearest_neighbours_Å": {"Co–Al": 2.5, "Hf–Co": 2.58}, "neighbours": {"Hf": "8 Co at 2.58 Å and 6 Al (2 at 2.89 and 4 at 2.95 Å)", "Co": "6 Al (4 at 2.50 and 2 at 2.58 Å), 2 Hf at 2.58 Å and 6 Co (1 at 2.75, 4 at 2.95 and 1 at 3.04 Å)", "Al1": "8 Co at 2.50 Å and 2 Hf at 2.89 Å", "Al2": "8 Co at 2.58 Å, 2 Al at 2.89 Å and 4 Hf at 2.95 Å", "Al3": "8 Co at 2.50 Å and 6 Al (2 at 2.89 and 4 at 2.95 Å)"}, "lowest_mixture_of_other_formulas": [{"formula": "CoAl", "space_group": "Pm-3m", "share_of_atoms": 0.5, "formation_energy_eV_per_atom": -0.537, "structure_is_from": "the Materials Project"}, {"formula": "Co2HfAl", "space_group": "Fm-3m", "share_of_atoms": 0.5, "formation_energy_eV_per_atom": -0.554, "structure_is_from": "the Materials Project"}], "energy_above_that_mixture_meV_per_atom": 41}, "run_times": {"relaxation_and_ground_state": ["The learned potential PET-OMat, first guess at the structure, which DFT may not use (8 atoms): 11 s on 4 vCPUs (AMD EPYC).", "r²SCAN single point, 14 runs: from 9 s (8 atoms, 96 k-points, spin-polarised) to 60 s (16 atoms, 144 k-points, spin-polarised, light settings) on 4 vCPUs, summing to 7.7 min.", "r²SCAN single point (16 atoms, 432 k-points, spin-polarised): 24 s on 16 vCPUs (AMD EPYC).", "r²SCAN relaxation, 3 runs (spin-polarised): from 11 s (8 atoms, 392 k-points, 5 steps) to 24 s (16 atoms, 200 k-points, 6 steps) on 16 vCPUs (AMD EPYC), summing to 47 s.", "r²SCAN single point, 3 runs (spin-polarised, light settings): from 67 s (16 atoms, 144 k-points) to 2.3 min (8 atoms, 288 k-points) on 4 vCPUs, summing to 4.8 min.", "r²SCAN single point with band energies (8 atoms, 864 k-points, bands at 207 k-points, spin-polarised): 14 s on 16 vCPUs (AMD EPYC).", "r²SCAN single point with density of states (8 atoms, 245 k-points, 1,960-point k-mesh for the density of states, spin-polarised): 13 s on 16 vCPUs (AMD EPYC).", "r²SCAN+SOC single point with density of states (8 atoms, 245 k-points, 1,960-point k-mesh for the density of states): 24 s on 16 vCPUs (AMD EPYC).", "Together these used 83 vCPU-minutes."]}}